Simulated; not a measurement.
{"formula": "FrRb2Ag3P2", "space_group": "R-3m", "property": "refractive index and optical absorption", "method": {"name": "r²SCAN+rVV10 by independent particles, moved to HSE06's gap, without excitons, local fields, phonons or spin–orbit coupling", "program": "dft", "known_error": "In our tests on 54 crystals with direct gaps over 1.2 eV, it missed the refractive index measured below the gap by 3% on average, while Abbe numbers were about a quarter too high, and absorption near the edge was often only half the measured."}, "notes": ["The onsets share the error of HSE06's gap. In our tests on 80 compounds of Cu or Ag, HSE06 missed the measured gap by 0.35 eV on average, and was usually too narrow.", "Coordinates of k are in the reciprocal axes of the conventional cell.", "The remaining notes are on the crystal's structure and ground state.", "Nearly all the compounds of Fr from which the hull is built are copies of like elements' compounds, so a missing competing phase is likelier than usual.", "The gap in r²SCAN+rVV10 is typically 20 to 30% too narrow, by our tests."], "caution": "Some of these results are doubtful; see the notes after them.", "values": {"refractive_index_at_long_wavelengths": 2.64, "electronic_permittivity": 6.97, "refractive_index_at_589_nm": 3.24, "refractive_index_at_589_nm_by_polarisation": {"across c": 3.36, "along c": 2.99}, "birefringence_at_long_wavelengths": 0.089, "birefringence_at_589_nm": 0.373, "abbe_number": null, "onset_of_direct_absorption_at_1_per_μm_eV": 1.93, "onset_above_band_gap_eV": 0.03, "onset_of_direct_absorption_at_10_per_μm_eV": 2.43, "direct_absorption_at_589_nm_per_μm": 3.4, "efficiency_of_an_ideal_solar_cell_0.5_μm_thick_by_direct_absorption_percent": 23.6}, "structure": {"cell": {"a": 6.127, "c": 21.338}, "sites": [["Fr", "3a", 0, 0, 0], ["Rb", "6c", 0, 0, 0.4078], ["Ag", "9d", 0.5, 0, 0.5], ["P", "6c", 0, 0, 0.246]], "relaxed_in": "r²SCAN+rVV10", "starting_structure": "a guess, made by putting other elements into another crystal's structure, with its cell estimated from like compounds, by learned potentials and a fit to DFT's volumes"}, "ground_state": {"method": "r²SCAN+rVV10", "program": "dft", "energy_above_hull_meV_per_atom": 0, "magnetic_order": "none"}, "notes_on_the_results": {"notes": ["Every transition is moved up by 0.39 eV, which makes the least direct gap 1.89 eV, as in HSE06. That is also its band gap.", "The transition across r²SCAN+rVV10's least direct gap, at the zone-boundary point k = (0, 0, 1.5), is allowed: its Kane energy 2|p|²/m is 2.95 eV, as a mean over polarisations (4.4 across c and 0.00 along c). That is summed over the 2 transitions within about 0.03 eV of the lowest.", "Some polarisation reaches 1 per μm at 1.91 eV, and at 2.26 eV all of them do, a spread of 0.34 eV. By axis, it is first reached at 1.91 eV across c and 2.26 eV along c.", "Up to 9 eV, the mean ε₂, smoothed by 0.1 eV, has peaks of 9.6 at 3.2 eV, 10 at 4.2 eV and 3.2 at 6.7 eV.", "Light of 589 nm lies above the direct gap, so the index there is the real part of a complex one, which we haven't tested and which can change fast with the wavelength. The mean index rises by 0.4346 from 656 to 486 nm, for an Abbe number of 5.2, which doesn't count, since the crystal absorbs at or near those wavelengths.", "Sunlight (AM1.5G) offers 17.1 mA/cm² above the band gap of 1.89 eV, of which a film 500 nm thick on a mirror, with no reflection at its front, absorbs 16.1. With only the radiative loss of a perfect absorber with that gap, a film's efficiency would be 23.6%."]}, "run_times": {"this_property": ["HSE06 single point with band energies (8 atoms, 50 k-points, bands at 4 k-points): 30 s on 16 vCPUs (Intel Xeon).", "r²SCAN+rVV10 single point with independent-particle optics, 2 runs (8 atoms, 108 k-points): 18 s (1 k-point for the optics, 16 empty bands) and 6.0 min (42 empty bands, k·p interpolation between the k-points) on 4 vCPUs.", "Together these used 33 vCPU-minutes."]}}